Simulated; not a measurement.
{"formula": "Cu2MnAlSe4", "space_group": "I-4", "property": "relaxed structure and formation energy", "method": {"name": "r²SCAN", "program": "dft", "known_error": "On magnetic metals in our tests, it missed measured formation enthalpies by 0.08 eV per atom and volumes by 2% on average. Its competing phases and elements may have used one too. Put on one zero, their energies agreed within 0.13 meV per atom in nine of ten, but about one magnetic run in fifty ended in another state."}, "notes": ["A learned potential took the relaxation's first steps, and DFT finished it. No distortion of lower symmetry was looked for, except any that an order of spins or orbitals brings, so the crystal may be unstable against one.", "The hull is built from a list of measured and predicted phases of these elements, in the same method. Most of those were relaxed by a learned potential and then loosely by DFT, which in a few left the potential's cell as it was.", "In our tests the cohesive energies of 22 transition metals missed by 0.4 eV per atom on average, and a compound carries its elements' errors in proportion.", "The states at the Fermi level are averaged over about 0.1 eV.", "A label such as Cu1 counts that element's sites, in the structure's order.", "Our list of phases has no other structure of this formula, so none was compared.", "Without a U, r²SCAN can turn an insulating sulfide or selenide with moments into a metal, as r²SCAN did GaV₄S₈ in our tests, though most such metals had no gap in HSE06 either.", "r²SCAN can give a metal moments that are too large, or that the real one lacks, and can choose the wrong order."], "caution": "Some of these results are doubtful; see the notes after them.", "values": {"formation_energy_eV_per_atom": -0.659, "energy_above_hull_meV_per_atom": 8, "cohesive_energy_eV_per_atom": 3.75, "band_gap_eV": 0.0, "states_at_fermi_level_per_eV_per_atom": 0.4, "unenhanced_sommerfeld_coefficient_mJ_per_K2_per_mol_of_atoms": 0.95, "density_g_per_cm3": 4.95, "volume_Å3_per_atom": 22.01, "magnetic_order": "ferromagnetic", "kind_of_order_is_decided_in_this_method": true, "net_moment_μB_per_formula_unit": 4.0, "dimensions_of_bonding": 3, "is_polar": false, "nearest_neighbours_Å": {"Al–Se": 2.4, "Cu–Se": 2.41, "Mn–Se": 2.49}, "neighbours": {"Cu1": "4 Se at 2.41 Å [CuSe₄ tetrahedron]", "Cu2": "4 Se at 2.41 Å [CuSe₄ tetrahedron]", "Mn": "4 Se at 2.49 Å [MnSe₄ tetrahedron]", "Al": "4 Se at 2.40 Å [AlSe₄ tetrahedron]", "Se": "1 Al at 2.40 Å, 2 Cu at 2.41 Å and 1 Mn at 2.49 Å"}, "shortest_distances_of_other_pairs_Å": {"Cu–Mn": 3.95, "Cu–Al": 3.95, "Cu–Cu": 3.97, "Mn–Al": 3.97}, "lowest_mixture_of_other_formulas": [{"formula": "CuAlSe2", "space_group": "I-42d", "share_of_atoms": 0.5, "formation_energy_eV_per_atom": -0.753, "structure_is_from": "the Materials Project"}, {"formula": "CuMn2Se4", "space_group": "Fd-3m", "share_of_atoms": 0.219, "formation_energy_eV_per_atom": -0.651, "structure_is_by_analogy": true}, {"formula": "Cu3Se2", "space_group": "P-42_1m", "share_of_atoms": 0.156, "formation_energy_eV_per_atom": -0.191, "structure_is_from": "the Materials Project"}, {"formula": "MnSe", "space_group": "F-43m", "share_of_atoms": 0.125, "formation_energy_eV_per_atom": -0.94, "structure_is_from": "the Materials Project"}], "energy_above_that_mixture_meV_per_atom": 8}, "structure": {"cell": {"a": 5.587, "c": 11.284}, "sites": [["Cu", "2a", 0, 0, 0], ["Cu", "2c", 0, 0.5, 0.25], ["Mn", "2b", 0, 0, 0.5], ["Al", "2d", 0, 0.5, 0.75], ["Se", "8g", 0.2437, 0.2426, 0.1282]], "relaxed_in": "r²SCAN", "before_relaxation": {"source": "a calculated one, made by putting other elements into a structure from the Materials Project or the Crystallography Open Database and relaxing it with the learned potential PET-OMat", "space_group": "I-4", "cell": {"a": 5.607, "c": 11.348}, "sites": [["Cu", "2a", 0, 0, 0], ["Cu", "2c", 0, 0.5, 0.25], ["Mn", "2b", 0, 0, 0.5], ["Al", "2d", 0, 0.5, 0.75], ["Se", "8g", 0.2462, 0.2464, 0.1268]]}}, "notes_on_the_results": {"notes": ["Through its 4 Se, each Cu shares corners with 4 Cu (Cu–Se–Cu 111°), 4 Mn and 4 Al. Through its 4 Se, Mn shares corners with 8 Cu and 4 Al. Through its 4 Se, Al shares corners with 8 Cu and 4 Mn.", "The formation energy is relative to fcc Cu, antiferromagnetic δ-Mn (lower in r²SCAN than its usual form), fcc Al and trigonal Se.", "The MnSe in the mixture lies 40 meV per atom below its usual form, which is in space group Fm-3m (COD 1541251).", "The Mn ions lie on a symmetry axis and, by a rough count from the net moment, may have their d level partly filled. Uniform strains that split it led to no clearly lower state, but no run started from a Jahn–Teller distortion that alternates from ion to ion. So r²SCAN could have missed a gap that needs such a distortion, or an order of the orbitals or charges."]}, "run_times": {"relaxation_and_ground_state": ["r²SCAN single point, 6 runs (8 atoms, spin-polarised): from 15 s (4×4×4 k-mesh) to 28 s (128 k-points, light settings) on 4 vCPUs (AMD EPYC), summing to 2.3 min.", "r²SCAN single point, 7 runs (spin-polarised): from 12 s (8 atoms, 8×8×8 k-mesh, light settings) to 2.5 min (32 atoms, 128 k-points, light settings) on 16 vCPUs (AMD EPYC), summing to 6.2 min.", "r²SCAN relaxation, 2 runs (spin-polarised): 19 s (8 atoms, 245 k-points, 5 steps) and 62 s (16 atoms, 128 k-points, 4 steps) on 16 vCPUs (AMD EPYC).", "r²SCAN single point with band energies, 3 runs (8 atoms, 600 k-points, spin-polarised): from 27 s to 37 s (both of those: bands at 6 k-points) on 16 vCPUs, summing to 92 s.", "Together these used 2.6 vCPU-hours."]}}